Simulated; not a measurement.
{"step": "Al(Me-amd)I* → Al(Me-amd)* + I*", "abbreviations": {"Me-amd": "N,N'-dimethylacetamidinate, C4H9N2"}, "face": "θ-CuAl₂(001)", "about": "Part of a network of reactions for the thermal atomic layer deposition of CuAl2 on itself. The slab was cut from the crystal at rev-vdW-DF2's lattice (a = 6.044, c = 4.870 Å), and is 7.1 Å thick, with its lowest 55% of atoms held and Al outermost. In rev-vdW-DF2 it had the lowest surface energy of 29 endings of 9 low-index faces that aren't polar, each in its smallest cell, at chemical potentials midway between those of the film's equilibria with its two neighbouring solids. In rev-vdW-DF2's tests of this slab with Cl, CO and an adatom, a finer k-mesh than the energies' moved an energy of adsorption by up to 0.07 eV (5.8%), a wider cell (where the site was the same) by 0.02 eV (1.8%), and more held layers by 0.10 eV (8.0%), where the percentages are of those energies' mean size. The film is taken to be this form of the crystal, though it may grow in another, or be amorphous.", "method": "Plane-wave PAW DFT in our DFT code. rev-vdW-DF2 made the structures and vibrations, from starts that learned potentials proposed, and r²SCAN+rVV10, optB88-vdW and RPBE are single points on those structures. optB88-vdW is close kin to rev-vdW-DF2, so their agreement shows little, and RPBE has no dispersion, so it binds large fragments too weakly. A star marks what is adsorbed. Each fragment is alone in its cell on a clean face, where a film that grows is crowded and rough. Energies are electronic, with no zero-point energy unless they say so. The slab is Al64Cu24, with its lowest 48 atoms held, in a cell of 1.46 nm² by 25 Å, with a dipole correction. Its k-mesh is 3×3 for structures and 3×3 for energies, which are extrapolated from a Gaussian smearing of 0.2 eV. Each energy had a search for lower electronic states. rev-vdW-DF2's also tested for a magnet, and the other methods have spin only where it found one. Wavenumbers are with the slab held still, so by the reduced mass the stretch of a bond to one of its atoms is too low, by up to about half where that atom is much the lighter. Reactants and products are each at their lowest found, and apart, from runs that aren't among those timed here. Atoms count as bonded within 1.22 times the sum of their covalent radii plus 0.1 Å, and hollows of different stacking aren't told apart.", "search": "The learned potential PET-MAD began 18 scans and 40 guesses with the bonds half made, and refined the lowest, which it also tried at 24 other places. Another learned potential climbed from 32 copies of the lowest tops. DFT tried 2 of the lowest paths, and a lower one may exist. Moves between sites and conformers are taken to be faster than the step. One calculator jumped between all these structures, which is the likely cause of any warning on its trajectory's energy.", "known_errors": ["Against 15 barriers of small molecules on Ru, Rh, Ir and NiAl, derived from measurements (three are those of functionals that match molecular beams, one of them RPBE), the mean absolute error was 0.41 eV (46% of the mean size) in rev-vdW-DF2, 0.50 (55%) in r²SCAN+rVV10, 0.35 (39%) in optB88-vdW and 0.16 (18%) in RPBE. On average rev-vdW-DF2 put the 7 from the gas 0.56 eV (77%) too low, the 5 splittings on the surface 0.29 eV (31%) too low and the 3 recombinations 0.28 eV (22%) too high. In rev-vdW-DF2, 29 differences between them of over 0.2 eV (0.87 on average) were 58% off, and 86% had the right sign. So rev-vdW-DF2 missed our pass mark (0.2 eV and 25%, with differences under 50% off and 85% right in sign). RPBE met it. Trends between faces are barely tested. No measured case had a halogen, a precursor or a large ligand, or was on Mo or a silicide.", "In all 26 whole reactions that were checked against tabulated enthalpies (of metal halides, carbonyls and RuO₄), all four methods put the way from the gaseous precursor to the film too far uphill, by a mean 1.6 to 1.9 eV a molecule (47% to 57% of the mean size). Their spread doesn't show this error, and how it's shared among the steps is unknown.", "A random 162 steps were searched again on PET-MAD alone, about three times as hard and from another seed. In rev-vdW-DF2 its top was over 0.1 eV lower (about 14% of a typical barrier) in 24, and that much higher in 11. Only 10 of the lower ones were converged saddles that lead to the products, and those were at most 0.5 eV lower.", "As a test of the program alone, VASP made r²SCAN+rVV10 single points on the same structures for 1099 steps of smaller fragments without spin. Its barriers differed from our DFT code's by a mean 0.004 eV (0.6% of their mean size), and by at most 0.03."], "outcome": "The top is a saddle that was converged on DFT's forces, with a negative curvature along its mode. DFT relaxations from its two sides gave the structures before and after it. Those could stop at 0.05 eV/Å, so either may be a shelf and no true minimum.", "top_above_the_reactants_eV": {"rev-vdW-DF2": 0.46, "r²SCAN+rVV10": 0.48, "optB88-vdW": 0.53, "RPBE": 0.64, "range": "0.18 eV, 34% of their mean size (0.07 eV without RPBE)"}, "reaction_energy_eV": {"rev-vdW-DF2": 0.31, "r²SCAN+rVV10": 0.26, "optB88-vdW": 0.38, "RPBE": 0.49, "range": "0.23 eV, 64% of their mean size (0.12 eV without RPBE)", "signs": "agree"}, "rates": {"about": "By transition-state theory, at kT/h over the highest in free energy of the top and the two sides, with no tunnelling, diffusion or count of equivalent paths. Where two fragments meet, a constant is per site, and is to be multiplied by both coverages. The adsorbate's atoms vibrate harmonically on a rigid slab, with imaginary modes and those under 50 cm⁻¹ raised to that, which understates the entropy of what is loosely bound.", "°C": [200, 300, 400], "forward": {"rev-vdW-DF2_zero_point_change_to_the_top_eV": -0.04, "rev-vdW-DF2_prefactor_over_the_top_at_300_°C_per_s": "7.1e+12", "log10_rate_constant_per_s": {"rev-vdW-DF2": [8.3, 9.1, 9.7], "r²SCAN+rVV10": [8.1, 9.0, 9.6], "optB88-vdW": [7.5, 8.5, 9.2], "RPBE": [6.4, 7.5, 8.4], "range": [1.9, 1.6, 1.3], "range_without_RPBE": [0.8, 0.6, 0.5]}}, "backward": {"rev-vdW-DF2_zero_point_change_to_the_top_eV": 0.01, "rev-vdW-DF2_prefactor_over_the_top_at_300_°C_per_s": "2.2e+12", "log10_rate_constant_per_s": {"rev-vdW-DF2": [10.6, 10.9, 11.1], "r²SCAN+rVV10": [9.9, 10.4, 10.7], "optB88-vdW": [10.6, 10.9, 11.1], "RPBE": [10.7, 10.9, 11.2], "range": [0.8, 0.5, 0.5], "range_without_RPBE": [0.7, 0.5, 0.4]}}}, "in_rev-vdW-DF2": {"apart": {"Al(Me-amd)I*": "Al to 3 Al; N to 1 Al (×2); C to 1 Al", "Al(Me-amd)*": "Al to 4 Al and 1 Cu; N to 1 Al; C to 1 Al; N to 2 Al", "I*": "I to 2 Al"}, "along_the_path": {"before": {"eV_against_the_top_on_the_structures_mesh": -0.38, "parting_Al1–I17_Å": 2.55, "bonded": "Al to 4 Al and 1 Cu; N to 1 Al (×2); C to 1 Al"}, "top": {"eV_against_the_top_on_the_structures_mesh": 0.0, "parting_Al1–I17_Å": 3.84, "bonded": "Al to 4 Al and 1 Cu; N to 1 Al (×2); C to 1 Al; I to 2 Al"}, "after": {"eV_against_the_top_on_the_structures_mesh": -0.22, "parting_Al1–I17_Å": 5.04, "bonded": "Al to 4 Al and 1 Cu; N to 1 Al (×2); C to 1 Al; I to 1 Al"}}, "at_the_top": {"bonds_to_the_slab_Å": {"Al1–Al(s)": [2.66, 2.77, 2.86, 3.07], "Al1–Cu(s)": [2.69], "N6–Al(s)": [1.91], "C7–Al(s)": [2.17], "N12–Al(s)": [1.98], "I17–Al(s)": [2.78, 3.24]}, "own_bonds_Å": {"Al1–N6": 2.03, "C2–N6": 1.48, "N6–C7": 1.53, "C7–C8": 1.52, "Al1–N12": 1.99, "C7–N12": 1.5, "N12–C13": 1.47}, "bader_charge_e": -1.99, "bader_charges_e": {"Al1": 1.05, "C2": 0.31, "N6": -1.51, "C7": -0.04, "C8": 0.02, "N12": -1.51, "C13": 0.31, "I17": -0.68}, "work_function_eV": {"clean": 4.06, "with_it": 3.84}, "d_band_centre_of_the_bonded_atoms_when_clean_eV": -3.8, "largest_move_of_a_slab_atom_Å": 0.61, "wavenumbers_cm-1": "30i 35 87 91 112 116 140 175 193 205 222 237 288 297 322 334 352 378 407 505 540 664 713 754 996 1020 1058 1067 1083 1097 1104 1136 1173 1351 1391 1400 1418 1424 1438 1443 1452 1456 2896 2912 2922 2966 2976 2988 2994 3003 3005", "structure_Å": "Al1 0.00 0.00 1.78; C2 -1.94 2.08 3.00; H3 -1.49 1.97 3.99; H4 -2.78 1.36 2.93; H5 -2.35 3.10 2.90; N6 -0.99 1.77 1.91; C7 0.31 2.57 1.82; C8 0.45 3.62 2.91; H9 -0.34 4.37 2.81; H10 1.41 4.14 2.80; H11 0.41 3.20 3.93; N12 1.33 1.47 1.86; C13 2.41 1.56 2.87; H14 3.01 0.64 2.80; H15 3.08 2.41 2.67; H16 2.02 1.63 3.89; I17 -3.25 -1.81 2.72; Cu(s) -0.24 -0.09 -0.91; Al(s) -2.35 -1.16 0.17; Al(s) -1.66 1.65 0.12; Al(s) 0.85 -2.10 0.38; Al(s) 1.97 0.94 0.07; Al(s) 0.59 3.65 -0.04; Al(s) -5.20 -2.20 0.17"}}, "run_times": ["a search for a fragment's poses with the learned potential PET-MAD (105 atoms): 720 s on 16 vCPUs (AMD EPYC).", "a search for a step's saddles with the learned potential PET-MAD (105 atoms): 910 s on 16 vCPUs (AMD EPYC).", "rev-vdW-DF2 search for a saddle and its ends in our DFT code, with the learned potential PET-MAD choosing the steps (105 atoms): 1,340 s on 16 vCPUs (AMD EPYC).", "rev-vdW-DF2 relaxation of a slab in our DFT code (88 atoms): 45 s on 16 vCPUs (AMD EPYC).", "rev-vdW-DF2 single point on a slab in our DFT code, with a search for lower electronic states, 3 runs (88 to 105 atoms): 29 to 315 s each on 16 vCPUs (AMD EPYC).", "r²SCAN+rVV10 single point on a slab in our DFT code, with a search for lower electronic states, 2 runs (88 to 105 atoms): 112 to 155 s each on 16 vCPUs (AMD EPYC).", "optB88-vdW single point on a slab in our DFT code, with a search for lower electronic states, 2 runs (88 to 105 atoms): 32 to 70 s each on 16 vCPUs (AMD EPYC).", "RPBE single point on a slab in our DFT code, with a search for lower electronic states, 2 runs (88 to 105 atoms): 34 to 62 s each on 16 vCPUs (AMD EPYC).", "searches for saddles and their ends with a learned potential, and not DFT (105 atoms): 25 s on one shared H100.", "rev-vdW-DF2 force constants of an adsorbate by finite differences in our DFT code, 3 runs (105 atoms): 994 to 1,531 s each on 16 vCPUs (AMD EPYC)."]}